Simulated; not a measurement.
{"formula": "V12GaSn3", "space_group": "Pmmm", "property": "plasma frequency and Fermi velocity", "method": {"name": "r²SCAN", "program": "The DFT code and BoltzTraP2 26.3.1", "known_error": "In our tests on 28 metals, its plasma frequencies missed the measured ones by 13% in the median and were mostly too high, most of all in the magnets Fe and FeSn, at 1.7 and 2.6 times the measured."}, "notes": ["BoltzTraP2 interpolated the bands from 1178 irreducible k-points. The sums over the Fermi surface are at 300 K, without spin–orbit coupling, averaged over magnetic domains. The plasma frequency is Drude's, unscreened. All electrons are taken to have one mean free path λ, which isn't calculated. Correlations that make electrons heavier are left out.", "These are the figures of the magnetic order that is given, and can change much with that order.", "The remaining notes are on the crystal's structure and ground state.", "r²SCAN can give a metal moments that are too large, or that the real one lacks, and can choose the wrong order."], "caution": "The crystal's structure or ground state is in some doubt; see the notes after the results.", "structure": {"cell": {"a": 4.96, "b": 4.957, "c": 9.965}, "sites": [["V", "2i", 0.2591, 0, 0], ["V", "2j", 0.2482, 0, 0.5], ["V", "2r", 0, 0.5, 0.1207], ["V", "2r", 0, 0.5, 0.3739], ["V", "4v", 0.5, 0.2537, 0.242], ["Ga", "1f", 0.5, 0.5, 0], ["Sn", "1h", 0.5, 0.5, 0.5], ["Sn", "2q", 0, 0, 0.2489]], "relaxed_in": "r²SCAN", "starting_structure": "a calculated one from the Alexandria database"}, "values": {"plasma_frequency_eV": 1.37, "rms_fermi_velocity_1e5_m_per_s": 1.23, "resistivity_times_mean_free_path_1e-16_ohm_m2": 35.1, "lowest_plasma_frequency_eV": 1.32, "highest_plasma_frequency_eV": 1.45, "resistivity_times_mean_free_path_along_best_axis_1e-16_ohm_m2": 33.8, "resistivity_times_mean_free_path_along_worst_axis_1e-16_ohm_m2": 37.0}, "ground_state": {"method": "r²SCAN", "program": "dft", "energy_above_hull_meV_per_atom": 20, "magnetic_order": "antiferromagnetic"}, "notes_on_the_results": {"notes": ["The plasma frequency is 1.45 eV along b, 1.34 along a and 1.32 along c, with a root mean square of 1.37. On their own k-mesh, these sums have 0.72 states per eV and atom at the Fermi level.", "The resistivity times λ is 33.8 × 10⁻¹⁶ Ω m² along b, 34.6 along c and 37.0 along a, with a harmonic mean of 35.1.", "The remaining notes are on the crystal's structure and ground state.", "In its magnetic order, a distortion shifts atoms by up to 0.06 Å, which is averaged out in the structure that is given."]}, "run_times": {"this_property": ["r²SCAN single point with band energies, 7 runs (16 atoms, 360 k-points, spin-polarised): from 1.9 min (bands at 148 k-points) to 3.5 min (bands at 392 k-points) on 16 vCPUs (AMD EPYC), summing to 21 min.", "BoltzTraP2, band interpolation and Boltzmann transport, 3 runs (16 atoms, 20 bands): from 7 s (148 irreducible k-points) to 12 s (1,178 irreducible k-points) on 4 vCPUs (AMD EPYC), summing to 27 s.", "Together these used 5.5 vCPU-hours."]}}